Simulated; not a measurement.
{"formula": "K2B6H6", "space_group": "Fm-3m", "property": "band gap", "method": {"name": "HSE06, without phonons or spin–orbit coupling, but for the values that name the coupling", "program": "dft"}, "values": {"band_gap_eV": 6.02, "gap_type": "direct", "valence_top_at": "X", "conduction_bottom_at": "X", "least_direct_gap_eV": 6.02, "band_gap_with_spin_orbit_eV": 6.02}, "structure": {"cell": {"a": 8.782}, "sites": [["K", "8c", 0.25, 0.25, 0.25], ["B", "24e", 0.1387, 0, 0], ["H", "24e", 0.2755, 0, 0]], "relaxed_in": "r²SCAN", "starting_structure": "a measured one from the Crystallography Open Database"}, "ground_state": {"method": "r²SCAN", "program": "dft", "energy_above_hull_meV_per_atom": 33, "band_gap_eV": 5.32, "magnetic_order": "none"}, "notes_on_the_results": {"notes": ["The valence bands are as high at W, to within 0.01 eV.", "Spin–orbit coupling doesn't change the gap in r²SCAN on this structure, and so is taken not to change HSE06's."], "on_the_method": {"known_error": "In our tests on 19 crystals other than halides to which it gave over 6 eV, HSE06 missed the measured gap, mostly an edge of absorption, by 0.65 eV on average, and was usually too narrow."}}, "run_times": {"this_property": ["HSE06 single point with band energies (14 atoms, 3×3×3 k-mesh, bands at 5 k-points): 9 s on 16 vCPUs (AMD EPYC).", "r²SCAN+SOC single point with band energies (14 atoms, 4×4×4 k-mesh, with a search for the band edges over many further k-points): 6 s on 16 vCPUs (AMD EPYC).", "Together these used 4.0 vCPU-minutes.", "Of these, the runs added for a study of the band edges with spin–orbit coupling (methods run: r²SCAN+SOC) used 96 vCPU-seconds.", "A calculation may also rest on runs that weren't added for it."]}}